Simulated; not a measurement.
{"formula": "Cs", "space_group": "Im-3m", "property": "relaxed structure and ground state", "method": {"name": "r²SCAN+D3", "program": "dft", "in_general": "The crystal is relaxed with density functional theory in a plane-wave PAW code, using r²SCAN+D3, with spin. That is r²SCAN, a meta-GGA functional, with the D3(BJ) correction for dispersion forces. DFT starts from a learned potential's guess (PET-MAD or PET-OMat) where that lies near the starting structure, and from the starting structure too where the guess goes far. A few collinear magnetic orders are tried wherever a moment survives, and the relaxation keeps the starting symmetry unless such an order lowers it. All this is at 0 K, for perfectly ordered crystals, without zero-point energy, spin–orbit coupling or a Hubbard U. D3 adds an attraction between pairs of atoms, whose strength goes by their elements and their numbers of neighbours. It is used with Becke–Johnson damping and without its three-body term. D4 has one, but its pair terms differ too, since they depend on charges and have other fitted numbers. In the binding between layers, chains or molecules, that difference outweighed the triples in about half of 38 crystals that we compared. For some elements the pairs' strength can change abruptly with the number of neighbours, which put steps of up to 75 meV per atom in the energies of their measured crystals as we scaled the cells. Such steps turned up with Cr, Mn, Fe, Co, Ni, Ge, Mo, Tc, Ru, Pd, In, Sn, W, Re, Tl and Pb, though seldom with some of them."}, "values": {"volume_Å3_per_atom": 119.82, "density_g_per_cm3": 1.84, "formation_energy_eV_per_atom": 0.0, "band_gap_eV": 0.0, "magnetic_order": "none"}, "structure": {"cell": {"a": 6.211}, "sites": [["Cs", "2a", 0, 0, 0]], "relaxed_in": "r²SCAN+D3", "starting_structure": "a measured one from the Crystallography Open Database", "before_relaxation": {"space_group": "Im-3m", "cell": {"a": 6.067}, "sites": [["Cs", "2a", 0, 0, 0]]}}, "measured": ["Measured at 78 K: a = 6.067 Å (Barrett, Acta Crystallographica, 1956; COD 9011011). The relaxed volume is 7.3% larger."], "notes_on_the_results": {"notes": ["Relaxed Cs: space group Im-3m, 1 atom in the primitive cell, 119.82 Å³ per atom, 1.84 g/cm³", "Neighbours: Cs has 8 Cs at 5.38 Å [cube].", "Formation energy: 0.000 eV per atom, from bcc Cs (space group Im-3m).", "Magnetism: no moments. Weak ones appear on a coarse mesh of k-points, but not on the finest.", "Band gap (r²SCAN+D3): none, so it is a metal. The density of states at the Fermi level, averaged over about 0.1 eV, is 1.20 per eV per atom."]}, "run_times": {"this_calculation": ["r²SCAN+D3 single point, 3 runs (1 atom): from 4 s (5×5×5 k-mesh, spin-polarised) to 7 s (8×8×8 k-mesh, light settings) on 4 vCPUs, summing to 17 s.", "r²SCAN+D3 relaxation, 3 runs (1 atom): from 8 s (13×13×13 k-mesh, 4 steps) to 18 s (13×13×13 k-mesh, spin-polarised, 4 steps) on 4 vCPUs (AMD EPYC), summing to 43 s.", "r²SCAN+D3 single point with band energies (1 atom, 8×8×8 k-mesh, bands at 72 k-points): 12 s on 4 vCPUs (Intel Xeon).", "s-dftd3, D3 dispersion energies at several volumes (1 atom): 1 s on 4 vCPUs (AMD EPYC).", "Together these used 4.9 vCPU-minutes."]}}